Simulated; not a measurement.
{"formula": "Li2PdI6", "space_group": "P-31m", "property": "refractive index and optical absorption", "method": {"name": "r²SCAN with spin–orbit coupling, by independent particles, with the shift that would give HSE06's gap without the coupling, and without excitons, local fields or phonons", "program": "dft", "known_error": "In our tests it missed 15 measured gaps of compounds of Tl, Pb or Bi by 0.4 eV on average, mostly too low, and eight refractive indices were 4% too high."}, "notes": ["Each transition is smeared by 0.1 eV, which limits how well an onset is placed.", "The onsets share the error of HSE06's gap. In our tests on nine compounds of Pd, Pt or Ir without moments, none an oxide, fluoride or chloride, HSE06 missed the measured gap by 0.3 eV on average, either way.", "The remaining notes are on the crystal's structure and ground state.", "With spin–orbit coupling a gap in r²SCAN+rVV10 is usually too narrow, so it needn't be nearer the real one than the gap without."], "caution": "Some of these results are doubtful; see the notes after them.", "values": {"refractive_index_at_long_wavelengths": 3.01, "electronic_permittivity": 9.07, "refractive_index_at_589_nm": 2.68, "refractive_index_at_589_nm_by_polarisation": {"across c": 2.64, "along c": 2.76}, "birefringence_at_long_wavelengths": 0.328, "birefringence_at_589_nm": 0.114, "abbe_number": null, "onset_of_direct_absorption_at_1_per_μm_eV": 0.89, "onset_above_band_gap_eV": 0.02, "onset_of_direct_absorption_at_10_per_μm_eV": 1.19, "direct_absorption_at_589_nm_per_μm": 33, "efficiency_of_an_ideal_solar_cell_0.5_μm_thick_by_direct_absorption_percent": 28.0}, "structure": {"cell": {"a": 7.014, "c": 6.828}, "sites": [["Li", "2c", "1/3", "2/3", 0], ["Pd", "1a", 0, 0, 0], ["I", "6k", 0.3119, 0, 0.2336]], "relaxed_in": "r²SCAN+rVV10", "starting_structure": "a calculated one from the Alexandria database"}, "ground_state": {"method": "r²SCAN+rVV10", "program": "dft", "energy_above_hull_meV_per_atom": 19, "magnetic_order": "none"}, "notes_on_the_results": {"notes": ["Every transition is moved up by 0.45 eV, which without the coupling would make the least direct gap 1.34 eV, as in HSE06. The coupling narrows r²SCAN's least direct gap by 0.45 eV, to 0.44 eV, which the shift makes 0.89 eV. It narrows r²SCAN's band gap by 0.32 eV, and the same change turns the 1.20 eV in HSE06 into 0.88 eV.", "Some polarisation reaches 1 per μm at 0.89 eV, and at 1.00 eV all of them do, a spread of 0.10 eV. By axis, it is first reached at 0.89 eV across c and 1.00 eV along c.", "Up to 8 eV, the mean ε₂, smoothed by 0.1 eV, has peaks of 8.4 at 1.4 eV and 3.7 at 3.9 eV.", "Light of 589 nm lies above the direct gap, so the index there is the real part of a complex one, which we haven't tested and which can change fast with the wavelength. The mean index doesn't rise from 656 nm to 486, where it is 2.77 and 1.97, so it has no Abbe number.", "Sunlight (AM1.5G) offers 52.1 mA/cm² above the band gap of 0.88 eV, of which a film 500 nm thick on a mirror, with no reflection at its front, absorbs 51.7. With only the radiative loss of a perfect absorber with that gap, a film's efficiency would be 28.0%. That is as uncertain as the absorption near the edge.", "Without the coupling, by the same functional and shift, absorption would reach 1 per μm at 1.34 eV, which is 0.14 eV above its band gap of 1.20 eV; at 589 nm the absorption would be 43 per μm and the index 2.62; a film's efficiency would be 28.9%.", "Local fields would lower the index and the absorption most for light polarised perpendicular to its layers. In our tests on four layered semiconductors, that index less the one within the layers was 0.2 to 0.6 too high, so a large birefringence may be half the real one, and a small one many times too small or of the wrong sign. The shift exceeds the unshifted direct gap with the coupling, so the strength of the absorption near the edge is uncertain.", "The remaining notes are on the crystal's structure and ground state.", "In our tests on compounds of Rh, Ir, Pd, Pt or Au with oxygen or a halogen, so narrow a gap in r²SCAN+rVV10 was typically 45 to 65% narrower than HSE06's, which may itself be too wide."]}, "run_times": {"this_property": ["r²SCAN single point, 2 runs (9 atoms): 9 s (4×4×4 k-mesh) and 17 s (150 k-points) on 4 vCPUs (Intel Xeon).", "r²SCAN single point with band energies, 2 runs (9 atoms, 96 k-points): 17 s (bands at 40 k-points) and 29 s (bands at 66 k-points) on 4 vCPUs (Intel Xeon).", "HSE06 single point with band energies (9 atoms, 4×4×4 k-mesh, bands at 2 k-points): 39 s on 16 vCPUs (Intel Xeon).", "HSE06 single point (9 atoms, 4×4×4 k-mesh): 25 s on 16 vCPUs (Intel Xeon).", "r²SCAN+SOC single point with band energies (9 atoms, 4×4×4 k-mesh, with a search for the band edges over many further k-points): 10 s on 16 vCPUs (Intel Xeon).", "r²SCAN+SOC single point with independent-particle optics (9 atoms, 5×5×5 k-mesh, 15×15×15 k-mesh for the optics, 238 bands): 5.8 min on 16 vCPUs (Intel Xeon).", "r²SCAN single point with independent-particle optics (9 atoms, 5×5×5 k-mesh, 15×15×15 k-mesh for the optics, 119 bands): 55 s on 16 vCPUs (Intel Xeon).", "r²SCAN single point with independent-particle optics (9 atoms, 5×5×5 k-mesh, 119 bands, k·p interpolation between the k-points): 93 s on 4 vCPUs (Intel Xeon).", "Together these used 2.3 vCPU-hours."]}}